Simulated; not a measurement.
{"formula": "Ca3Al2Ge2", "space_group": "Immm", "property": "vacancy", "of": {"defect": "Ge vacancy", "charge": 0}, "method": {"name": "r²SCAN supercell, relaxed in a fixed cell", "program": "dft", "known_error": "In 25 pure metals the vacancy's energy was 0.3 eV from the measured one on average and up to 1.1 eV off; no alloy or metallic compound was checked, and of magnetic compounds only two oxides, whose O vacancies were 0.3 and 0.9 eV too high."}, "notes": ["It is in a supercell of 49 atoms that repeats every 10.0 Å.", "Its cell was run without spin, so no moment was looked for.", "In the compound the chemical potential of Ge is at most its element's, and wherever it is lower, the vacancy costs less by as much."], "structure": {"cell": {"a": 4.107, "b": 4.568, "c": 18.511}, "sites": [["Ca", "2a", 0, 0, 0], ["Ca", "4j", 0.5, 0, 0.1858], ["Al", "4i", 0, 0, 0.4319], ["Ge", "4j", 0.5, 0, 0.3544]], "relaxed_in": "r²SCAN", "starting_structure": "a calculated one from the Materials Project"}, "values": {"formation_energy_with_its_atom_put_in_its_element_eV": 2.93, "the_same_with_no_atom_moved_eV": 3.09, "element_as": "Ge (space group Fd-3m)", "change_of_net_moment_muB": null}, "ground_state": {"method": "r²SCAN", "program": "dft", "energy_above_hull_meV_per_atom": 0, "magnetic_order": "none"}, "notes_on_the_results": {"notes": ["Relaxing moves the nearest atoms: 2 Al by 0.17 Å inwards on average.", "A learned potential (PET-OMat) gave DFT its first guess, and found no other low minimum by pushing the atoms around this vacancy."]}, "run_times": {"this_property": ["The learned potential PET-OMat, relaxations of a supercell with a vacancy (48 atoms, 1 defect position): 29 s on 16 vCPUs (AMD EPYC).", "r²SCAN relaxation in a fixed cell, 2 runs (18 k-points): 42 s (49 atoms, 4 steps) and 60 s (48 atoms, 6 steps) on 16 vCPUs (AMD EPYC).", "r²SCAN single point, 3 runs: from 25 s (7 atoms, 840 k-points) to 2.7 min (48 atoms, 120 k-points) on 16 vCPUs (AMD EPYC), summing to 3.6 min.", "r²SCAN single point (7 atoms, 126 k-points): 11 s on 4 vCPUs (AMD EPYC).", "Together these used 93 vCPU-minutes.", "Its runs, timed or not, include those on the perfect crystal, but not any shared ones behind its element's energy."]}}